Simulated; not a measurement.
{"formula": "Ta4AlC3", "space_group": "P6_3/mmc", "property": "the elastic constants, and the bulk, shear and Young's moduli", "method": {"name": "small strains, starting from the crystal as relaxed in revPBE", "program": "our DFT code", "run_in": "revPBE", "as_run": ["Our DFT code strained the relaxed crystal, in revPBE."], "in_general": "The cell is strained slightly along each independent direction, its atoms are relaxed, and the elastic constants are read from the stresses, in the ground state's own method and magnetic order. The moduli are Hill's means for a dense polycrystal at 0 K. They say how a perfect crystal gives at first, and nothing of when it yields or breaks. Our DFT code, VASP or ABINIT gives the forces and stresses, and our own scripts fit the constants to them. Outside our DFT code they also relax the atoms, and they correct VASP's stress for its cutoff.", "caveats": ["Two forms have this group. This is β, with some Ta in trigonal prisms of C, and α is calculated apart."]}, "notes": ["Our DFT code strained the relaxed crystal, in revPBE."], "values": {"bulk_modulus_in_GPa": 231, "shear_modulus_in_GPa": 145, "Young's_modulus_in_GPa": 360}, "structure": {"cell": {"a": 3.113, "c": 24.767}, "sites": [["Ta", "4f", "1/3", "2/3", 0.0546], ["Ta", "4f", "1/3", "2/3", 0.659], ["Al", "2c", "1/3", "2/3", 0.25], ["C", "2a", 0, 0, 0], ["C", "4e", 0, 0, 0.1102]], "relaxed_in": "revPBE", "starting_structure": "a calculated one from the Materials Project"}, "notes_on_the_results": {"notes": ["Elastic constants in GPa (atoms relaxed under strains of about 2%, x along a and y in the plane of a and b): C₁₁ = 444, C₁₂ = 126, C₁₃ = 134, C₃₃ = 406, C₄₄ = 135.", "A polycrystal, by Hill's mean: bulk modulus 231 GPa, shear modulus 145 GPa, Young's modulus 360 GPa, Poisson's ratio 0.24."]}, "run_times": {"this_calculation": ["Our DFT code, revPBE relaxation in a fixed cell for the elastic constants, 4 runs (16 atoms, 1,452 k-points, 5 steps): 16 to 61 s each on 16 vCPUs (AMD EPYC), summing to 2.9 min."]}}